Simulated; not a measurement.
{"formula": "La2CuAgSi2", "space_group": "P-6m2", "property": "orbital make-up of the electronic states", "method": {"name": "r²SCAN, with Löwdin's projections of the states", "program": "our DFT code", "known_error": "In our tests on 61 crystals, our DFT code and VASP agreed within 0.05 eV on a centre and 1 point on a share nine times in ten, but another choice of orbitals often changes a share by 10 to 60% of itself, and typically moves a centre by 0.1 eV, or by 0.3 for an early metal's d and 0.7 for a metal's p."}, "notes": ["Our DFT code projects the states on free atoms' orbitals, made orthogonal by Löwdin's method, and our own script averages over energy, so counts and shares are approximate.", "A shell's centre is the mean energy of the middle 80% of its filled states, over all its element's atoms, and its marks are the means around their 10% and 90% points. Its count includes its share of the bonds, so a formally empty shell has one too.", "Energies are from the Fermi level, and states are counted down to −12 eV, or −17 for La 5d and Si 3p. A shell may have gaps between its marks, so its centre is a mean and needn't be a level. Weight in a distant band can pull a mark far out, and the centre too.", "Densities of states are of both spins, and are converged to about 5%, except beside narrow peaks and in dips. Those at the Fermi level are averaged over about 0.1 eV, so beside a steep edge they take in its tail.", "The rest of the states lies in shells that aren't named, such as most elements' outer s, or in no orbital, as between the atoms. Most metals' empty p shells aren't projected on, so their neighbours' counts and shares take in part of that weight.", "The d shell of La is wide enough to take in part of the neighbours' states, so its weight in the filled states and at the Fermi level can be too high.", "The f shell of La is empty in the free atom, so its count is mixed in from other states, and its weight in the filled states and at the Fermi level depends much on the projection."], "structure": {"cell": {"a": 4.362, "c": 8.247}, "sites": [["La", "2g", 0, 0, 0.2445], ["Cu", "1c", "1/3", "2/3", 0], ["Ag", "1f", "2/3", "1/3", 0.5], ["Si", "1d", "1/3", "2/3", 0.5], ["Si", "1e", "2/3", "1/3", 0]], "relaxed_in": "r²SCAN", "starting_structure": "a calculated one from the Open Quantum Materials Database"}, "values": {"filled_shells": {"La 5d": {"electrons_per_atom": 2.0, "centre_eV": -2.58, "lower_mark_eV": -7.0, "upper_mark_eV": -0.8}, "La 4f": {"electrons_per_atom": 0.2, "centre_eV": -1.77, "lower_mark_eV": -5.1, "upper_mark_eV": -0.6}, "Cu 3d": {"electrons_per_atom": 9.7, "centre_eV": -3.37, "lower_mark_eV": -3.9, "upper_mark_eV": -2.6}, "Ag 4d": {"electrons_per_atom": 9.7, "centre_eV": -5.66, "lower_mark_eV": -6.4, "upper_mark_eV": -4.7}, "Si 3p": {"electrons_per_atom": 3.3, "centre_eV": -2.11, "lower_mark_eV": -4.9, "upper_mark_eV": -0.8}}, "states_at_the_fermi_level_per_eV_per_atom": 0.26, "mean_states_per_eV_per_atom_in_ranges_from_the_fermi_level": {"−1.5 to 0 eV": 0.59, "−0.3 to 0 eV": 0.12, "0 to 0.3 eV": 0.96, "0 to 1.5 eV": 0.51}, "shares_at_the_fermi_level_percent": {"La 5d": 64, "Si 3p": 15, "Cu 3d": 3, "La 4f": 3, "Ag 4d": 3, "the rest": 11}, "states_at_the_fermi_level_per_eV_per_atom_of_its_element": {"La 5d": 0.51, "La 4f": 0.026, "Cu 3d": 0.053, "Ag 4d": 0.041, "Si 3p": 0.12}}, "ground_state": {"method": "r²SCAN", "program": "our DFT code", "energy_above_hull_meV_per_atom": 26, "magnetic_order": "none"}, "notes_on_the_results": {"notes": ["Within 1.5 eV of the Fermi level the density of states, per eV and atom and averaged over about 0.1 eV, is highest (1.48) at −0.95 eV. It stays above half of that from −1.18 to −0.73 eV. Within 1.5 eV of the Fermi level it is lowest (0.097) at −0.25 eV."]}, "run_times": {"this_property": ["Our DFT code, r²SCAN single point with density of states (6 atoms, 500 k-points, 2,312-point k-mesh for the density of states): 44 s on 4 vCPUs (AMD EPYC)."]}}